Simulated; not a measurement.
{"series": "Core levels of the products of the adsorption of the compounds SiX4 on bare Pd(111)", "what_changes": "the ligands", "about": "These values are gathered from the members' own records, and the series may have further members that aren't given here. A pair of members is compared in the methods that have both. The methods disagree on it if two put it in opposite orders, each by more than any stated margin, and it's otherwise too close to tell if one is within that margin. Signs are counted likewise. A percentage is null where the mean size is within the margin. Agreement between methods doesn't show that they're right.", "quantities": [{"quantity": "Si 2p3/2 binding energy from the Fermi level, in eV", "methods_and_checks": ["Plane-wave PAW DFT in VASP 6.6.1, as the difference of total energies with and without a core hole, corrected on a surface for the hole's periodic images. Each functional takes the same structure, which r²SCAN+rVV10 in our DFT code relaxed, mostly from a learned potential's proposal. Each element's binding energies are tied to one measured line, so the functionals' agreement on their size shows little, and it's their changes between members that test them. The runs have a frozen core, and on our test molecules r²SCAN's 2p shifts of Al, Si, P and S were on average 6 to 7% larger than all-electron PySCF's, by up to 0.6 eV, and some metals' were off by as large a share or more. A small shift whose initial- and final-state parts nearly cancel can be off by a larger one. A member with unlike atoms of an element gives the sort that its note names. Unless the quantity names an element, that atom can be of another element from one member to the next, as the one that binds comes first. Outside metals each face has its own zero, its vacuum level, so a change of binding energy between faces includes that of their potentials, and spectra wouldn't show it as it stands. Members can differ in their site and coverage, and their own records have the known errors."], "members": [{"member": "SiH4", "note": "2p3/2 of Si in SiH, bonded to H, and to 3 Pd of the surface; its sort is unchecked against measurements", "r²SCAN": 99.45, "RPBE": 99.51, "PBEsol": 99.6}, {"member": "SiCl4", "note": "2p3/2 of Si in Cl3Si, bonded to 3 Cl, and to 3 Pd of the surface; its sort is unchecked against measurements", "r²SCAN": 101.07, "RPBE": 101.04, "PBEsol": 101.05}], "agreement": {"margin": 0.1, "all methods": {"on_each_member's_sign": {"agree": 2, "disagree": 0}, "on_each_pair's_order": {"agree": 1, "disagree": 0}}, "RPBE against r²SCAN": {"on_each_member's_sign": {"agree": 2, "disagree": 0}, "on_each_pair's_order": {"agree": 1, "disagree": 0}, "mean_difference": 0.015, "mean_absolute_difference_as_percent_of_the_mean_size": 0.0, "mean_absolute_difference_in_changes_between_members_as_percent_of_their_mean_size": 5.6}, "PBEsol against r²SCAN": {"on_each_member's_sign": {"agree": 2, "disagree": 0}, "on_each_pair's_order": {"agree": 1, "disagree": 0}, "mean_difference": 0.065, "mean_absolute_difference_as_percent_of_the_mean_size": 0.1, "mean_absolute_difference_in_changes_between_members_as_percent_of_their_mean_size": 10.5}}}, {"quantity": "shift of the named atom's line from the free molecule's, in eV", "methods_and_checks": ["Plane-wave PAW DFT in VASP 6.6.1, as the difference of total energies with and without a core hole, corrected on a surface for the hole's periodic images. Each functional takes the same structure, which r²SCAN+rVV10 in our DFT code relaxed, mostly from a learned potential's proposal. Each element's binding energies are tied to one measured line, so the functionals' agreement on their size shows little, and it's their changes between members that test them. The runs have a frozen core, and on our test molecules r²SCAN's 2p shifts of Al, Si, P and S were on average 6 to 7% larger than all-electron PySCF's, by up to 0.6 eV, and some metals' were off by as large a share or more. A small shift whose initial- and final-state parts nearly cancel can be off by a larger one. A member with unlike atoms of an element gives the sort that its note names. Unless the quantity names an element, that atom can be of another element from one member to the next, as the one that binds comes first. Outside metals each face has its own zero, its vacuum level, so a change of binding energy between faces includes that of their potentials, and spectra wouldn't show it as it stands. Members can differ in their site and coverage, and their own records have the known errors."], "members": [{"member": "SiH4", "note": "2p3/2 of Si in SiH, bonded to H, and to 3 Pd of the surface; counted from free SiH4's Si bonded to 4 H; its sort is unchecked against measurements", "r²SCAN": -2.37, "RPBE": -2.51, "PBEsol": -2.11}, {"member": "SiCl4", "note": "2p3/2 of Si in Cl3Si, bonded to 3 Cl, and to 3 Pd of the surface; counted from free SiCl4's Si bonded to 4 Cl; its sort is unchecked against measurements", "r²SCAN": -3.85, "RPBE": -3.79, "PBEsol": -3.54}], "agreement": {"margin": 0.1, "all methods": {"on_each_member's_sign": {"agree": 2, "disagree": 0}, "on_each_pair's_order": {"agree": 1, "disagree": 0}}, "RPBE against r²SCAN": {"on_each_member's_sign": {"agree": 2, "disagree": 0}, "on_each_pair's_order": {"agree": 1, "disagree": 0}, "mean_difference": -0.04, "mean_absolute_difference_as_percent_of_the_mean_size": 3.2, "mean_absolute_difference_in_changes_between_members_as_percent_of_their_mean_size": 13.5}, "PBEsol against r²SCAN": {"on_each_member's_sign": {"agree": 2, "disagree": 0}, "on_each_pair's_order": {"agree": 1, "disagree": 0}, "mean_difference": 0.285, "mean_absolute_difference_as_percent_of_the_mean_size": 9.2, "mean_absolute_difference_in_changes_between_members_as_percent_of_their_mean_size": 3.4}}}, {"quantity": "shift from the substrate's own line, of a surface atom that the species has changed, in eV", "methods_and_checks": ["Plane-wave PAW DFT in VASP 6.6.1, as the difference of total energies with and without a core hole, corrected on a surface for the hole's periodic images. Each functional takes the same structure, which r²SCAN+rVV10 in our DFT code relaxed, mostly from a learned potential's proposal. Each element's binding energies are tied to one measured line, so the functionals' agreement on their size shows little, and it's their changes between members that test them. The runs have a frozen core, and on our test molecules r²SCAN's 2p shifts of Al, Si, P and S were on average 6 to 7% larger than all-electron PySCF's, by up to 0.6 eV, and some metals' were off by as large a share or more. A small shift whose initial- and final-state parts nearly cancel can be off by a larger one. A member with unlike atoms of an element gives the sort that its note names. Unless the quantity names an element, that atom can be of another element from one member to the next, as the one that binds comes first. Outside metals each face has its own zero, its vacuum level, so a change of binding energy between faces includes that of their potentials, and spectra wouldn't show it as it stands. Members can differ in their site and coverage, and their own records have the known errors."], "members": [{"member": "SiH4", "note": "3d5/2 of surface Pd bonded to 9 Pd, and to Si of the species; its sort is unchecked against measurements", "r²SCAN": 0.85, "RPBE": 0.75, "PBEsol": 0.69}, {"member": "SiCl4", "note": "3d5/2 of surface Pd bonded to 9 Pd, and to Si of the species; its sort is unchecked against measurements", "r²SCAN": 0.28, "RPBE": 0.22, "PBEsol": 0.19}], "agreement": {"margin": 0.1, "all methods": {"on_each_member's_sign": {"agree": 2, "disagree": 0}, "on_each_pair's_order": {"agree": 1, "disagree": 0}}, "RPBE against r²SCAN": {"on_each_member's_sign": {"agree": 2, "disagree": 0}, "on_each_pair's_order": {"agree": 1, "disagree": 0}, "mean_difference": -0.08, "mean_absolute_difference_as_percent_of_the_mean_size": 14.2, "mean_absolute_difference_in_changes_between_members_as_percent_of_their_mean_size": 7.0}, "PBEsol against r²SCAN": {"on_each_member's_sign": {"agree": 2, "disagree": 0}, "on_each_pair's_order": {"agree": 1, "disagree": 0}, "mean_difference": -0.125, "mean_absolute_difference_as_percent_of_the_mean_size": 22.1, "mean_absolute_difference_in_changes_between_members_as_percent_of_their_mean_size": 12.3}}}]}